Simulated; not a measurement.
{"formula": "Zr4MoRu3", "space_group": "P4/mmm", "property": "orbital make-up of the electronic states", "method": {"name": "r²SCAN, with Löwdin's projections of the states", "program": "our DFT code", "known_error": "In our tests on 61 crystals, our DFT code and VASP agreed within 0.05 eV on a centre and 1 point on a share nine times in ten, but another choice of orbitals often changes a share by 10 to 60% of itself, and typically moves a centre by 0.1 eV, or by 0.3 for an early metal's d and 0.7 for a metal's p."}, "notes": ["Our DFT code projects the states on free atoms' orbitals, made orthogonal by Löwdin's method, and our own script averages over energy, so counts and shares are approximate.", "A shell's centre is the mean energy of the middle 80% of its filled states, over all its element's atoms, and its marks are the means around their 10% and 90% points. Its count includes its share of the bonds, so a formally empty shell has one too.", "Energies are from the Fermi level, and states are counted down to −12 eV, or −17 for Zr 4d and Mo 4d. A shell may have gaps between its marks, so its centre is a mean and needn't be a level. Weight in a distant band can pull a mark far out, and the centre too.", "Densities of states are of both spins, and are converged to about 5%, except beside narrow peaks and in dips. Those at the Fermi level are averaged over about 0.1 eV, so beside a steep edge they take in its tail.", "The rest of the states lies in shells that aren't named, such as most elements' outer s, or in no orbital, as between the atoms. Most metals' empty p shells aren't projected on, so their neighbours' counts and shares take in part of that weight."], "caution": "The crystal's structure or ground state is in some doubt; see the notes after the results.", "structure": {"cell": {"a": 3.269, "c": 13.2}, "sites": [["Zr", "2g", 0, 0, 0.1276], ["Zr", "2g", 0, 0, 0.3757], ["Mo", "1c", 0.5, 0.5, 0], ["Ru", "1d", 0.5, 0.5, 0.5], ["Ru", "2h", 0.5, 0.5, 0.2556]], "relaxed_in": "r²SCAN", "starting_structure": "a calculated one from the Alexandria database"}, "values": {"filled_shells": {"Zr 4d": {"electrons_per_atom": 2.9, "centre_eV": -2.39, "lower_mark_eV": -4.0, "upper_mark_eV": -0.6}, "Mo 4d": {"electrons_per_atom": 5.4, "centre_eV": -1.52, "lower_mark_eV": -3.2, "upper_mark_eV": -0.3}, "Ru 4d": {"electrons_per_atom": 7.4, "centre_eV": -2.49, "lower_mark_eV": -3.9, "upper_mark_eV": -1.2}}, "states_at_the_fermi_level_per_eV_per_atom": 0.53, "mean_states_per_eV_per_atom_in_ranges_from_the_fermi_level": {"−1.5 to 0 eV": 0.95, "−0.3 to 0 eV": 0.59, "0 to 0.3 eV": 0.53, "0 to 1.5 eV": 0.65}, "shares_at_the_fermi_level_percent": {"Mo 4d": 33, "Zr 4d": 30, "Ru 4d": 20, "the rest": 17}, "states_at_the_fermi_level_per_eV_per_atom_of_its_element": {"Zr 4d": 0.32, "Mo 4d": 1.37, "Ru 4d": 0.28}}, "ground_state": {"method": "r²SCAN", "program": "our DFT code", "energy_above_hull_meV_per_atom": 42, "magnetic_order": "antiferromagnetic", "kind_of_order_is_decided_in_this_method": false}, "notes_on_the_results": {"notes": ["Within 1.5 eV of the Fermi level the density of states, per eV and atom and averaged over about 0.1 eV, is highest (1.49) at the lower end of that range. Within 1.5 eV of the Fermi level it is lowest (0.29) at +0.50 eV.", "The remaining notes are on the crystal's structure and ground state.", "The magnetic order is undecided, since the lowest states are too close to rank with confidence. Only some starts reach its moments, and DFT often gives such a metal moments that the real one lacks, so this one's may not be real."]}, "run_times": {"this_property": ["Our DFT code, r²SCAN single point with density of states (16 atoms, 396 k-points, 2,420-point k-mesh for the density of states, spin-polarised): 6.8 min on 16 vCPUs (Intel Xeon)."]}}